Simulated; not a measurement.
{"formula": "BaHgPuTe3", "space_group": "P2_1/m", "property": "magnetic ground state among collinear orders", "method": {"name": "r²SCAN+rVV10", "program": "dft", "known_error": "On compounds of Ce, Yb and the actinides in our tests, it told rightly whether a magnet has a net moment or is an antiferromagnet in 29 of 41, and gave moments to 30 of 43 that have no magnetic order."}, "notes": ["The moments are spins alone, and a site's is that within a sphere whose radius is about 0.4 of its atom's shortest bond.", "A label such as Te1 counts that element's sites, in the structure's order.", "The values with spin–orbit coupling rest on a further run, with no atom moved and the spins started along c. All the others leave it out. A small change in an actinide's spin doesn't show that the coupling matters little.", "A partly filled 5f shell has several states in r²SCAN, and a calculation can end in one that is up to 0.1 eV per atom above the lowest, with another gap and another ranking of the magnetic orders. In our tests, r²SCAN's volumes for metals with moments on plutonium ran from 6% too small to 10% too large.", "The moments on plutonium are the spins alone, without the orbital moment, which opposes the spin and is usually as large or larger. The real moments on plutonium, and their order, may be quite different, and in many such metals they vanish. With five 5f electrons plutonium's real moment is about 1 μB at most, and with six it is zero, so a larger spin here doesn't mean a larger real moment.", "DFT can miss strong correlation in the 5f bands of plutonium, so the real states at the Fermi level may be quite different.", "r²SCAN+rVV10 can give a metal moments that are too large, or that the real one lacks, and can choose the wrong order."], "caution": "Some of these results are doubtful; see the notes after them.", "values": {"magnetic_order": "antiferromagnetic", "kind_of_order_is_decided_in_this_method": false, "net_moment_μB_per_formula_unit": 0.0, "site_moments_μB": {"Pu": [4.95, -4.95], "Te1": [0.05, -0.05], "Te2": [0.08, -0.08], "Te3": [0.05, -0.05]}, "with_spin_orbit": {"sizes_of_spin_moments_μB": {"Pu": 4.76}}, "without_it_on_the_same_k_points": {"sizes_of_spin_moments_μB": {"Pu": 4.95}}, "list_of_orders": [{"order": "spins opposed in none of the Pu–Pu pairs at 4.57 Å, half at 4.70 Å, all at 7.60 Å and half at 8.00 Å", "energy_meV_per_magnetic_atom": -1.8}, {"order": "the ground state's order (spins opposed in none of the Pu–Pu pairs at 4.57 Å, none at 4.70 Å, none at 7.60 Å and all at 8.00 Å)", "energy_meV_per_magnetic_atom": -0.9}, {"order": "spins opposed in none of the Pu–Pu pairs at 4.57 Å, none at 4.70 Å, all at 7.60 Å and all at 8.00 Å", "energy_meV_per_magnetic_atom": -0.4}, {"order": "parallel spins", "energy_meV_per_magnetic_atom": 0}, {"order": "spins opposed in all of the Pu–Pu pairs at 4.57 Å, half at 4.70 Å, half at 7.60 Å and half at 8.00 Å", "energy_meV_per_magnetic_atom": 7.3}]}, "structure": {"cell": {"a": 9.038, "b": 4.567, "c": 10.317, "beta": 108.54}, "sites": [["Ba", "2e", 0.225, 0.25, 0.2519], ["Hg", "2e", 0.106, 0.25, 0.5496], ["Pu", "2e", 0.6855, 0.25, 0.1772], ["Te", "2e", 0.0859, 0.25, 0.8472], ["Te", "2e", 0.5608, 0.25, 0.8585], ["Te", "2e", 0.6552, 0.25, 0.4715]], "relaxed_in": "r²SCAN+rVV10", "starting_structure": "a calculated one from the Alexandria database"}, "ground_state": {"method": "r²SCAN+rVV10", "program": "dft", "energy_above_hull_meV_per_atom": 51}, "notes_on_the_results": {"notes": ["By their coarse meshes of k-points, the list's energies can be several meV off.", "The magnetic order is undecided, since the lowest states are too close to rank with confidence. One of them has a net moment of 4.9 μB per formula unit, and the values are for another. Spins are parallel out to 7.98 Å, and opposed in all of the Pu–Pu pairs at 8.01 Å and in all at 8.66 Å. The spins form alternating (1 0 −1) layers, 7.8 Å apart.", "This is the lowest state found from ten collinear starts. The list's distances and energies, per Pu, are from rougher runs with fewer k-points, on the structure relaxed from parallel spins. With the two compared states relaxed and with the full k-points, this state lies 4.0 meV per Pu below parallel spins. The order that is lowest in the list ends 3.1 meV per Pu above this one. The list leaves out further states, from +5.1 up.", "Spin–orbit coupling takes the ground state's density of states at the Fermi level from 0.20 to 0.27 per eV per atom."]}}